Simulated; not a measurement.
{"formula": "RbCdCl3", "space_group": "Pnma", "property": "point defect", "of": {"defect": "Li on Cd's site"}, "method": {"name": "r²SCAN+rVV10 supercell at one k-point, searched from several starting structures in PBEsol, corrected for its size, and set against HSE06's band edges", "program": "VASP 6.6.1, with our DFT code for the band edges and the permittivity, and pydefect 0.10.1 for the correction", "known_error": "Twenty-four acceptors' levels were 0.26 eV from measured ones on average, and mostly too deep; formation energies were 0.5 eV off for Schottky and Frenkel pairs, nearly all in halides, and a like calculation of neutral oxygen vacancies was 0.8 eV off."}, "notes": ["Charges from +1 to −1 were calculated, in a supercell of 60 atoms whose images lie 9.7 Å apart. There, at one mean-value k-point, away from Γ, VASP relaxed twelve defect structures with PBEsol, and then, with r²SCAN+rVV10, the best at each charge that the defect held. A relaxation stops, often at its first step in the second functional, once it is predicted to gain under 4 meV more in the first or 8 meV in the second, and that gain is counted. One that runs out of steps may have up to 50 meV left. The size correction (after Kumagai and Oba) uses a static permittivity of 5.5 to 7.6 by axis.", "The remaining notes are on the crystal's structure and ground state.", "The gap of a halide in r²SCAN+rVV10 is typically 25 to 35% too narrow, by our tests."], "caution": "Some of these results are doubtful; see the notes after them.", "values": {"host_band_gap_eV": 5.12, "stable_charges": [1, 0, -1], "transition_levels": [{"charges": "+1/0", "above_valence_band_eV": 0.59, "below_conduction_band_eV": 4.53}, {"charges": "0/-1", "above_valence_band_eV": 1.03, "below_conduction_band_eV": 4.09}], "formation_energy_with_fermi_level_at_valence_band_top_eV": {"+1": 1.26, "0": 1.85, "-1": 2.88}, "formation_energy_with_fermi_level_in_mid_gap_eV": 0.32, "growth_for_these_energies": {"favours_the_defect": "most", "chemical_potentials_from_elements_at_0_K_eV": {"Li": -3.05, "Cd": -2.12}, "in_equilibrium_with": ["Cl₂ gas at 1000 K and 1 bar", "solid LiCl from the Materials Project", "solid Rb₄CdCl₆ from the Materials Project"]}, "unpaired_electrons": {"+1": 0, "0": 1, "-1": 0}, "capture_of_a_carrier": {"charge_before": 0, "captures": "electron", "zero_phonon_line_eV": 4.09, "relaxation_energy_eV": 1.79, "mean_phonon_energy_meV": 29, "huang_rhys_factor": 61.7, "classical_barrier_to_nonradiative_capture_eV": 0.73, "emission_peak_if_radiative_eV": 2.3, "emission_width_at_300_K_eV": 0.75}}, "structure": {"cell": {"a": 8.882, "b": 4.017, "c": 14.893}, "sites": [["Rb", "4c", 0.0745, 0.25, 0.1736], ["Cd", "4c", 0.334, 0.25, 0.9434], ["Cl", "4c", 0.2125, 0.25, 0.7909], ["Cl", "4c", 0.331, 0.25, 0.5043], ["Cl", "4c", 0.4737, 0.25, 0.1012]], "relaxed_in": "r²SCAN+rVV10", "starting_structure": "a measured one from the Crystallography Open Database"}, "ground_state": {"method": "r²SCAN+rVV10", "program": "our DFT code", "energy_above_hull_meV_per_atom": 0, "magnetic_order": "none"}, "notes_on_the_results": {"notes": ["Aligned by the mean electrostatic potential, HSE06's valence-band top lies 0.54 eV below r²SCAN+rVV10's, and its conduction-band bottom 0.26 eV above r²SCAN+rVV10's, whose gap is 4.31 eV with the supercell's settings. Unless it is said below, a deep level stays put while those edges move, so its depth changes by that edge's shift.", "At a charge of −1, it has 5 Cl at 2.38 to 2.78 Å, where Cd had 6 Cl at 2.52 to 2.72 Å (of which 1 Cl is now 2.95 Å away). At a charge of 0, with one unpaired electron and 97% of the atoms' spin on two Cl, it has 5 Cl at 2.41 to 2.69 Å, where Cd had 6 Cl at 2.52 to 2.72 Å (of which 1 Cl is now 3.18 Å away), and lies 0.5 Å off the site. At a charge of +1, it has 5 Cl at 2.29 to 2.81 Å, where Cd had 6 Cl at 2.52 to 2.72 Å (of which 1 Cl is now 3.04 Å away), and lies 0.8 Å off the site, and 2 Cl atoms have moved 0.9 Å off their sites, and two Cl have formed a bond of 1.99 Å.", "At a charge of 0 the defect can capture an electron from the conduction-band bottom, which frees 4.09 eV. The atoms then move, by 6.7 amu^½ Å in mass-weighted distance, and give 1.79 eV to phonons, so the emission peaks at 2.30 eV. Of that relaxation, 0.31 eV is the correction for the cell's size, mostly for the ions' polarisation beyond it. The motion and its forces are only those within the cell. By the forces that set off that motion, the phonons' mean energy is 29 meV, and so the Huang–Rhys factor is 62. That makes the band 0.54 eV wide at half its height in the cold, and 0.75 eV at 300 K. The two states' parabolas cross 0.73 eV up, which is the classical barrier to capture without light. Any error in HSE06's gap passes into these energies. Stiff modes rule the phonons' mean energy, so the Huang–Rhys factor is a lower bound. The electron is taken from its band's edge, though by this method it first traps itself in this crystal, by 0.42 eV, which would lower the zero-phonon line by as much. In our tests in GaN, this method's emission peaks were 0.15 to 0.9 eV too low.", "Cl₂ is taken as no richer than at 1000 K and 1 bar, and all else is at 0 K. With the Fermi level less than 2.24 eV below the conduction-band bottom its energy is below zero, so it would form until it had pushed the Fermi level back.", "By this method, the last hole at a charge of +1 is bound hardly more deeply, if at all, than one that traps itself in the perfect crystal, which gains 0.77 eV with its self-interaction avoided. So it may belong or pass to the host, and that charge may not be stable. This Li has no valence electron left to give once the defect's charge is −1, so at +1 the further holes are on the host's atoms. Only the nearest neighbours are listed, so longer bonds may be left out. HSE06 often makes so wide a gap too narrow, by a few tenths of an eV or, in the widest, by over 2 eV, so levels may lie further from one edge or both than is given, and one just inside the true gap may be missed. The edges' error also passes into the formation energies of charged states, and of those with a shallow or localised carrier.", "The remaining notes are on the crystal's structure and ground state.", "Learned potentials relaxed some other structures of this formula and put them higher, and DFT didn't calculate them, so one may still be lower."]}, "run_times": {"this_property": ["Our DFT code, r²SCAN single point, 2 runs (20 atoms): 18 s (20 k-points) and 30 s (84 k-points) on 4 vCPUs (AMD EPYC).", "Our DFT code, r²SCAN single point with band energies, 2 runs (20 atoms, 20 k-points): 10 s (bands at 22 k-points) and 18 s (bands at 61 k-points) on 16 vCPUs (AMD EPYC).", "Our DFT code, HSE06 single point with band energies (20 atoms, 18 k-points, bands at 2 k-points): 2.5 min on 16 vCPUs (AMD EPYC).", "Our DFT code, r²SCAN single point with band energies (20 atoms, 32 k-points, bands at 4 k-points): 23 s on 4 vCPUs (AMD EPYC).", "Our DFT code, r²SCAN DFPT Γ-point phonons, permittivity and Born charges with their ground state (20 atoms, 20 k-points, further k-points of its own for the field's response): 61 s on 16 vCPUs (AMD EPYC).", "pydefect, finite-size charge corrections, 13 runs: 2 to 3 s each on 4 vCPUs, summing to 32 s.", "Its runs, timed or not, include those on the perfect crystal, and any on an element, but not those behind its hull of competing phases."]}}